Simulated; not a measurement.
{"formula": "MnFe2Ge2", "space_group": "Pmma", "property": "orbital make-up of the electronic states", "method": {"name": "r²SCAN, with Löwdin's projections of the states", "program": "our DFT code", "known_error": "In our tests on 61 crystals, our DFT code and VASP agreed within 0.05 eV on a centre and 1 point on a share nine times in ten, but another choice of orbitals often changes a share by 10 to 60% of itself, and typically moves a centre by 0.1 eV, or by 0.3 for an early metal's d and 0.7 for a metal's p."}, "notes": ["Our DFT code projects the states on free atoms' orbitals, made orthogonal by Löwdin's method, and our own script averages over energy, so counts and shares are approximate.", "A shell's centre is the mean energy of the middle 80% of its filled states, over all its element's atoms, and its marks are the means around their 10% and 90% points. Its count includes its share of the bonds, so a formally empty shell has one too.", "Energies are from the Fermi level, and states are counted down to −12 eV, or −17 for Ge 4s and Ge 4p. A shell may have gaps between its marks, so its centre is a mean and needn't be a level. Weight in a distant band can pull a mark far out, and the centre too.", "Densities of states are of both spins, and are converged to about 5%, except beside narrow peaks and in dips. Those at the Fermi level are averaged over about 0.1 eV, so beside a steep edge they take in its tail.", "The rest of the states lies in shells that aren't named, such as most elements' outer s, or in no orbital, as between the atoms. Most metals' empty p shells aren't projected on, so their neighbours' counts and shares take in part of that weight.", "The remaining notes are on the crystal's structure and ground state.", "r²SCAN puts the magnetic metals Cr, Fe and Co too low in energy beside many of their compounds, so one that has been made can seem unstable, most of all where that element is among its competing phases.", "r²SCAN can give a metal moments that are too large, or that the real one lacks, and can choose the wrong order."], "caution": "The crystal's structure or ground state is in some doubt; see the notes after the results.", "structure": {"cell": {"a": 5.166, "b": 4.023, "c": 6.776}, "sites": [["Mn", "2a", 0, 0, 0], ["Fe", "2d", 0, 0.5, 0.5], ["Fe", "2f", 0.25, 0.5, 0.1817], ["Ge", "2e", 0.25, 0, 0.3779], ["Ge", "2f", 0.25, 0.5, 0.8206]], "relaxed_in": "r²SCAN", "starting_structure": "a calculated one from the Alexandria database"}, "values": {"filled_shells": {"Mn 3d": {"electrons_per_atom": 5.7, "centre_eV": -2.69, "lower_mark_eV": -4.6, "upper_mark_eV": -0.9}, "Fe 3d": {"electrons_per_atom": 6.8, "centre_eV": -2.82, "lower_mark_eV": -4.9, "upper_mark_eV": -0.9}, "Ge 4s": {"electrons_per_atom": 1.5, "centre_eV": -9.29, "lower_mark_eV": -11.1, "upper_mark_eV": -4.5}, "Ge 4p": {"electrons_per_atom": 3.1, "centre_eV": -3.75, "lower_mark_eV": -6.8, "upper_mark_eV": -1.0}}, "states_at_the_fermi_level_per_eV_per_atom": 0.45, "mean_states_per_eV_per_atom_in_ranges_from_the_fermi_level": {"−1.5 to 0 eV": 0.68, "−0.3 to 0 eV": 0.5, "0 to 0.3 eV": 0.35, "0 to 1.5 eV": 0.74}, "shares_at_the_fermi_level_percent": {"Fe 3d": 56, "Ge 4p": 19, "Mn 3d": 17, "Ge 4s": 3, "the rest": 6}, "states_at_the_fermi_level_per_eV_per_atom_of_its_element": {"Mn 3d": 0.37, "Fe 3d": 0.63, "Ge 4s": 0.03, "Ge 4p": 0.21}}, "ground_state": {"method": "r²SCAN", "program": "our DFT code", "energy_above_hull_meV_per_atom": 65, "magnetic_order": "antiferromagnetic"}, "notes_on_the_results": {"notes": ["Within 1.5 eV of the Fermi level the density of states, per eV and atom and averaged over about 0.1 eV, is highest (1.21) at the lower end of that range. Within 1.5 eV of the Fermi level it is lowest (0.31) at +0.15 eV.", "The remaining notes are on the crystal's structure and ground state.", "In its magnetic order, a distortion shifts atoms by up to 0.08 Å, which is averaged out in the structure that is given."]}, "run_times": {"this_property": ["Our DFT code, r²SCAN single point with density of states (20 atoms, 210 k-points, 1,040-point k-mesh for the density of states, spin-polarised): 2.9 min on 16 vCPUs (AMD EPYC)."]}}